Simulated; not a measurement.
{"formula": "SrVAsO6", "space_group": "P-31c", "property": "orbital make-up of the electronic states", "method": {"name": "r²SCAN, with Löwdin's projections of the states", "program": "our DFT code", "known_error": "In our tests on 61 crystals, our DFT code and VASP agreed within 0.05 eV on a centre and 1 point on a share nine times in ten, but another choice of orbitals often changes a share by 10 to 60% of itself, and typically moves a centre by 0.1 eV, or by 0.3 for an early metal's d and 0.7 for a metal's p."}, "notes": ["Our DFT code projects the states on free atoms' orbitals, made orthogonal by Löwdin's method, and our own script averages over energy, so counts and shares are approximate.", "A shell's centre is the mean energy of the middle 80% of its filled states, over all its element's atoms, and its marks are the means around their 10% and 90% points. Its count includes its share of the bonds, so a formally empty shell has one too.", "What a shell has below the lowest energy that is counted, as in the 2s bands of N, O and F, is left out, so its count can be short.", "Energies are from the valence-band top, and states are counted down to −12 eV, or −17 for As 4s. A shell may have gaps between its marks, so its centre is a mean and needn't be a level. Weight in a distant band can pull a mark far out, and the centre too.", "The shares of the highest filled and the lowest empty state are means over any states that are degenerate with them. Those within 0.3 eV can differ, since a flatter band nearby can outweigh that state.", "The rest of the states lies in shells that aren't named, such as most elements' outer s, or in no orbital, as between the atoms. Most metals' empty p shells aren't projected on, so their neighbours' counts and shares take in part of that weight.", "The empty d shell of Sr is projected on for the shares, and not for the counts.", "The d shell of Sr is wide enough to take in part of the neighbours' states, so its weight in the filled states can be too high.", "The remaining notes are on the crystal's structure and ground state.", "The gap in r²SCAN is typically 20 to 30% too narrow, by our tests."], "structure": {"cell": {"a": 4.949, "c": 10.742}, "sites": [["Sr", "2b", 0, 0, 0], ["V", "2c", "1/3", "2/3", 0.25], ["As", "2d", "2/3", "1/3", 0.25], ["O", "12i", 0.0063, 0.3917, 0.653]], "relaxed_in": "r²SCAN", "starting_structure": "a calculated one from the Alexandria database"}, "values": {"filled_shells": {"V 3d": {"electrons_per_atom": 2.8, "centre_eV": -3.05, "lower_mark_eV": -5.2, "upper_mark_eV": -1.1}, "As 4s": {"electrons_per_atom": 0.6, "centre_eV": -8.4, "lower_mark_eV": -8.7, "upper_mark_eV": -6.8}, "As 4p": {"electrons_per_atom": 1.1, "centre_eV": -4.91, "lower_mark_eV": -5.3, "upper_mark_eV": -2.7}, "O 2p": {"electrons_per_atom": 4.9, "centre_eV": -2.03, "lower_mark_eV": -5.1, "upper_mark_eV": -0.3}}, "shares_within_0.3_eV_of_the_valence_band_top_percent": {"O 2p": 96, "V 3d": 1, "Sr 4d": 1, "the rest": 2}, "shares_within_0.3_eV_of_the_conduction_band_bottom_percent": {"V 3d": 72, "O 2p": 18, "As 4s": 6, "Sr 4d": 1, "the rest": 3}, "shares_of_the_highest_filled_state_percent": {"O 2p": 97, "V 3d": 1, "the rest": 2}, "shares_of_the_lowest_empty_state_percent": {"V 3d": 75, "O 2p": 12, "As 4s": 7, "Sr 4d": 3, "the rest": 3}}, "ground_state": {"method": "r²SCAN", "program": "our DFT code", "energy_above_hull_meV_per_atom": 58, "magnetic_order": "none"}, "run_times": {"this_property": ["Our DFT code, r²SCAN single point with density of states, 2 runs (18 atoms, 108 k-points, 1,014-point k-mesh for the density of states): 14 to 21 s each on 16 vCPUs (AMD EPYC).", "Of these, the runs added for the analysis of the shells (methods run: r²SCAN) used 5.6 vCPU-minutes.", "Of these, the runs added for the analysis of the band edges (methods run: r²SCAN) used 3.7 vCPU-minutes.", "A calculation may also rest on runs that weren't added for it."]}}